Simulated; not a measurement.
{"formula": "Ba4PuRu3O12", "space_group": "R-3m", "property": "band gap", "method": {"name": "HSE06, without phonons or spin–orbit coupling", "program": "dft", "known_error": "We have no test on such magnets, and in our tests on four magnetic dioxides of actinides HSE06 missed the measured gap by 0.3 eV on average."}, "notes": ["The least direct gap is taken within one spin.", "HSE06's band edges were sought on its k-mesh, at points where the ground state's bands lie at or near their edges, and where its own levels pointed to a narrower gap. So a place that symmetry doesn't fix is usually taken from those bands, and is only rough.", "HSE06 with spin–orbit coupling isn't set up here for magnets.", "Spin–orbit coupling, which is left out, splits a partly filled f shell, and may change this gap markedly.", "Coordinates of k are in the reciprocal axes of the conventional cell.", "The remaining notes are on the crystal's structure and ground state.", "A partly filled 5f shell has several states in r²SCAN, and a calculation can end in one that is up to 0.1 eV per atom above the lowest, with another gap and another ranking of the magnetic orders.", "r²SCAN puts the filled 5f levels of plutonium too high and the empty ones too low, which can close a gap, and then makes its magnetic order unreliable.", "Without a U, r²SCAN can turn an insulating oxide or halide with moments into a metal.", "The magnetic orders were compared without spin–orbit coupling, which is strong on Ru, and can change which is lowest.", "r²SCAN can give a metal moments that are too large, or that the real one lacks, and can choose the wrong order."], "caution": "Some of these results are doubtful; see the notes after them.", "values": {"band_gap_eV": 0.92, "gap_type": "indirect", "valence_top_at": "zone-boundary point k = (0, 0.5, 1)", "conduction_bottom_at": "zone-boundary point k = (0, 0, 1.5)", "least_direct_gap_eV": 1.17, "least_direct_gap_at": "near k = (0.03, 0.5, 0.61)", "band_gap_with_spin_orbit_eV": null}, "structure": {"cell": {"a": 5.868, "c": 29.249}, "sites": [["Ba", "6c", 0, 0, 0.1314], ["Ba", "6c", 0, 0, 0.2825], ["Pu", "3a", 0, 0, 0], ["Ru", "3b", 0, 0, 0.5], ["Ru", "6c", 0, 0, 0.4142], ["O", "18h", 0.1558, 0.8442, 0.457], ["O", "18h", 0.1594, 0.8406, 0.6238]], "relaxed_in": "r²SCAN", "starting_structure": "a guess, made by putting other elements into another crystal's structure, and relaxing or resizing it with learned potentials"}, "ground_state": {"method": "r²SCAN", "program": "dft", "energy_above_hull_meV_per_atom": 0, "band_gap_eV": 0.0, "band_gap_with_spin_orbit_eV": 0.0, "magnetic_order": "ferrimagnetic"}, "notes_on_the_results": {"notes": ["Both edges belong to the spin of the positive moments.", "HSE06 can hold up moments and open a false gap in a compound of a 4d or 5d metal that is really a metal, as many ruthenates and molybdates are.", "The structure was relaxed as a metal's, since r²SCAN leaves it no gap.", "The remaining notes are on the crystal's structure and ground state.", "The ground state's moments on plutonium are the spins alone, without the orbital moments that spin–orbit coupling brings. The real moments on plutonium, and their order, may be quite different, or they may vanish."]}, "run_times": {"this_property": ["HSE06 single point with band energies (20 atoms, 64 k-points, bands at 6 k-points, spin-polarised): 16 min on 16 vCPUs (Intel Xeon).", "HSE06 single point with band energies (20 atoms, 64 k-points, bands at 6 k-points, spin-polarised): 12 min on 32 vCPUs (Intel Xeon).", "PBEsol+U single point, 2 runs (20 atoms, 16 k-points, spin-polarised): 33 to 42 s each on 4 vCPUs (Intel Xeon).", "PBEsol+U search for the lowest filling of the orbitals (20 atoms, 16 k-points, spin-polarised, light settings): 5.0 min on 4 vCPUs (Intel Xeon).", "Together these used 11 vCPU-hours."]}}